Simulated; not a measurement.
{"formula": "CsLaTiS4", "space_group": "P2_1/m", "property": "orbital make-up of the electronic states", "method": {"name": "r²SCAN+rVV10, with Löwdin's projections of the states", "program": "our DFT code", "known_error": "In our tests on 61 crystals, our DFT code and VASP agreed within 0.05 eV on a centre and 1 point on a share nine times in ten, but another choice of orbitals often changes a share by 10 to 60% of itself, and typically moves a centre by 0.1 eV, or by 0.3 for an early metal's d and 0.7 for a metal's p."}, "notes": ["Our DFT code projects the states on free atoms' orbitals, made orthogonal by Löwdin's method, and our own script averages over energy, so counts and shares are approximate.", "A shell's centre is the mean energy of the middle 80% of its filled states, over all its element's atoms, and its marks are the means around their 10% and 90% points. Its count includes its share of the bonds, so a formally empty shell has one too.", "Energies are from the valence-band top, and states are counted down to −12 eV, or −17 for Cs 5p, La 5d, Ti 3d and S 3p. A shell may have gaps between its marks, so its centre is a mean and needn't be a level. Weight in a distant band can pull a mark far out, and the centre too.", "The shares of the highest filled and the lowest empty state are means over any states that are degenerate with them. Those within 0.3 eV can differ, since a flatter band nearby can outweigh that state.", "The rest of the states lies in shells that aren't named, such as most elements' outer s, or in no orbital, as between the atoms. Most metals' empty p shells aren't projected on, so their neighbours' counts and shares take in part of that weight.", "The empty d shell of Cs isn't projected on, so the other atoms' shares take in part of that weight.", "The d shell of La is wide enough to take in part of the neighbours' states, so its weight in the filled states can be too high.", "The f shell of La is empty in the free atom, so its count is mixed in from other states, and its weight in the filled states depends much on the projection.", "r²SCAN puts the empty f levels of La too low, so their share of the lowest empty states can be too high.", "These states are calculated without spin–orbit coupling, which would split Cs 5p.", "The remaining notes are on the crystal's structure and ground state.", "The gap in r²SCAN+rVV10 is typically 20 to 30% too narrow, by our tests."], "structure": {"cell": {"a": 6.813, "b": 6.76, "c": 9.457, "beta": 108.88}, "sites": [["Cs", "2e", 0.2232, 0.25, 0.4372], ["La", "2e", 0.2716, 0.25, 0.9521], ["Ti", "2e", 0.7121, 0.25, 0.8255], ["S", "2e", 0.915, 0.25, 0.0637], ["S", "2e", 0.9146, 0.25, 0.6803], ["S", "4f", 0.5107, 0.0058, 0.2064]], "relaxed_in": "r²SCAN+rVV10", "starting_structure": "a calculated one from the Alexandria database"}, "values": {"filled_shells": {"Cs 5p": {"electrons_per_atom": 6.0, "centre_eV": -7.18, "lower_mark_eV": -7.3, "upper_mark_eV": -7.1}, "La 5d": {"electrons_per_atom": 1.7, "centre_eV": null, "lower_mark_eV": null, "upper_mark_eV": -0.8}, "La 4f": {"electrons_per_atom": 0.2, "centre_eV": -1.13, "lower_mark_eV": -4.6, "upper_mark_eV": -0.3}, "Ti 3d": {"electrons_per_atom": 2.7, "centre_eV": null, "lower_mark_eV": null, "upper_mark_eV": -1.0}, "S 3p": {"electrons_per_atom": 4.7, "centre_eV": -1.5, "lower_mark_eV": -2.6, "upper_mark_eV": -0.5}}, "shares_within_0.3_eV_of_the_valence_band_top_percent": {"S 3p": 91, "La 5d": 2, "La 4f": 2, "Ti 3d": 2, "the rest": 3}, "shares_within_0.3_eV_of_the_conduction_band_bottom_percent": {"Ti 3d": 55, "La 5d": 15, "S 3p": 14, "La 4f": 9, "the rest": 8}, "shares_of_the_highest_filled_state_percent": {"S 3p": 92, "La 4f": 3, "La 5d": 2, "Ti 3d": 1, "the rest": 2}, "shares_of_the_lowest_empty_state_percent": {"Ti 3d": 59, "La 5d": 13, "S 3p": 12, "La 4f": 6, "the rest": 10}}, "ground_state": {"method": "r²SCAN+rVV10", "program": "our DFT code", "energy_above_hull_meV_per_atom": 9, "magnetic_order": "none"}, "notes_on_the_results": {"notes": ["Part of La 5d lies far down, among the s bands, which pull its lower mark down to −11.2 eV, and can pull its centre too, which comes out at −2.85 eV, so neither is given as a value.", "Part of Ti 3d lies far down, among the s bands, which pull its lower mark down to −6.2 eV, and can pull its centre too, which comes out at −1.76 eV, so neither is given as a value.", "The highest energy at which Cs 5p holds most of the states is −7.05 eV, and the next band begins 3.90 eV above that."]}, "run_times": {"this_property": ["Our DFT code, r²SCAN+rVV10 single point with density of states (14 atoms, 48 k-points, 504-point k-mesh for the density of states): 44 s on 16 vCPUs (Intel Xeon)."]}}